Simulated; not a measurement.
{"formula": "Tl2DyGaI6", "space_group": "R3", "property": "effective masses", "method": {"name": "r²SCAN+rVV10 without spin–orbit coupling or phonons, as the bare bands' conductivity masses, averaged over each edge's carriers at 300 K", "program": "Our DFT code and BoltzTraP2 26.3.1", "known_error": "We have no test with 4f electrons in the core, and in our tests against HSE06 with spin–orbit coupling, r²SCAN's mean masses were 8% off for the electrons of 12 semiconductors and 13% off for the holes of nine, which were mostly too light."}, "notes": ["A carrier's mass is the harmonic mean over directions.", "The distance to the next band is the least at one k-point, among the states within 0.1 eV of the edge.", "Spin–orbit coupling on its heavy atoms can change the masses markedly.", "Real 4f levels, which are left out, can lie within the gap, and then take the place of a band edge.", "Coordinates of k are in the reciprocal axes of the conventional cell.", "The remaining notes are on the crystal's structure and ground state.", "Dy is calculated as trivalent, with its 4f electrons held in the core, so their moment and levels are left out. Its PAW file is pslibrary's, regenerated with an added f projector that was set by agreement with VASP.", "Dy is really divalent in salts such as its diiodide, but is held trivalent here. So this crystal may really lie above a mixture that holds Dy²⁺.", "The gap in r²SCAN+rVV10 is usually too narrow, but the 4f levels that are left out, above all Pr's and Tb's, can really lie inside a wide gap, and make the real one narrower still.", "With spin–orbit coupling a gap in r²SCAN+rVV10 is usually too narrow, so it needn't be nearer the real one than the gap without.", "The ground state's values with spin–orbit coupling are our DFT code's without it, plus the changes that VASP finds in r²SCAN, since our DFT code can't add it with our PAW files that hold 4f electrons in the core."], "caution": "The crystal's structure or ground state is in some doubt; see the notes after the results.", "values": {"electron_mass_mₑ": 1.2, "electron_masses_by_direction_mₑ": {"in the ab plane": 1.6, "along c": 0.82}, "electron_density_of_states_mass_mₑ": 2.7, "effective_density_of_conduction_states_at_300_K_per_cm3": 1.1e+20, "conduction_bottom_at": "zone-boundary point k = (0.5, 0, 0.5)", "distance_to_the_next_conduction_band_eV": 0.07, "hole_mass_mₑ": 0.85, "hole_masses_by_direction_mₑ": {"in the ab plane": 0.66, "along c": 2.1}, "hole_density_of_states_mass_mₑ": 0.85, "effective_density_of_valence_states_at_300_K_per_cm3": 2e+19, "valence_top_at": "zone-boundary point k = (0, 0, 1.5)", "distance_to_the_next_valence_band_eV": 0.61}, "structure": {"cell": {"a": 8.435, "c": 20.596}, "sites": [["Tl", "3a", 0, 0, 0], ["Tl", "3a", 0, 0, 0.486], ["Dy", "3a", 0, 0, 0.6998], ["Ga", "3a", 0, 0, 0.2056], ["I", "9b", 0.0106, 0.4057, 0.4471], ["I", "9b", 0.0688, 0.7093, 0.2789]], "relaxed_in": "r²SCAN+rVV10", "starting_structure": "a calculated one from the Alexandria database"}, "ground_state": {"method": "r²SCAN+rVV10", "program": "our DFT code", "energy_above_hull_meV_per_atom": 68, "magnetic_order_without_4f_moments": "none"}, "notes_on_the_results": {"notes": ["The remaining notes are on the crystal's structure and ground state.", "The ground state's band edges weren't searched for again with spin–orbit coupling, so its gap with that may be too wide."]}, "run_times": {"this_property": ["Our DFT code, r²SCAN+rVV10 single point with band energies (10 atoms, 3×3×3 k-mesh, bands at 23 k-points): 12 s on 4 vCPUs (AMD EPYC).", "Our DFT code, r²SCAN+rVV10 single point with band energies, 4 runs (10 atoms, 3×3×3 k-mesh): from 15 s (bands at 185 k-points) to 56 s (bands at 320 k-points) on 16 vCPUs, summing to 2.2 min.", "BoltzTraP2, band interpolation and Boltzmann transport (10 atoms, 4 bands, 436 irreducible k-points): 4 s on 4 vCPUs (AMD EPYC).", "Together these used 36 vCPU-minutes."]}}